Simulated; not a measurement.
{"formula": "Y4Zn2InAl", "space_group": "R-3m", "property": "relaxed structure and formation energy", "method": {"name": "r²SCAN", "program": "dft", "known_error": "On alloys and other crystals with few anions or none in our tests, it missed measured formation enthalpies by 0.05 eV per atom and volumes by 1.5% on average. Its competing phases and elements may have used any of our builds. Put on one zero, their energies agreed within 0.13 meV per atom in nine of ten, but about one magnetic run in fifty ended in another state."}, "notes": ["A learned potential took the relaxation's first steps, and DFT finished it. No distortion of lower symmetry was looked for, except any that an order of spins or orbitals brings, so the crystal may be unstable against one.", "The hull is built from a list of measured and predicted phases of these elements, in the same method. Most of those were relaxed by a learned potential and then loosely by DFT, which in a few left the potential's cell as it was.", "In our tests the cohesive energies of 22 transition metals missed by 0.4 eV per atom on average, and a compound carries its elements' errors in proportion.", "The states at the Fermi level are averaged over about 0.1 eV.", "A label such as Y1 counts that element's sites, in the structure's order.", "Our list of phases has no other structure of this formula, so none was compared."], "values": {"formation_energy_eV_per_atom": -0.466, "energy_above_hull_meV_per_atom": 20, "cohesive_energy_eV_per_atom": 3.64, "band_gap_eV": 0.0, "states_at_fermi_level_per_eV_per_atom": 0.56, "unenhanced_sommerfeld_coefficient_mJ_per_K2_per_mol_of_atoms": 1.31, "density_g_per_cm3": 5.45, "volume_Å3_per_atom": 23.91, "magnetic_order": "none", "dimensions_of_bonding": 3, "is_polar": false, "nearest_neighbours_Å": {"Y–Zn": 3.06, "Y–Al": 3.08, "Y–In": 3.16}, "neighbours": {"Y1": "4 Zn (1 at 3.06 and 3 at 3.16 Å), 3 Al at 3.12 Å, 1 In at 3.21 Å and 6 Y (3 at 3.56 and 3 at 3.63 Å)", "Y2": "1 Al at 3.08 Å, 4 Zn (3 at 3.13 and 1 at 3.23 Å), 3 In at 3.16 Å and 6 Y (3 at 3.63 and 3 at 3.71 Å)", "Zn": "8 Y at 3.06 to 3.23 Å", "In": "8 Y (6 at 3.16 and 2 at 3.21 Å)", "Al": "8 Y (2 at 3.08 and 6 at 3.12 Å) [cube]"}, "shortest_distances_of_other_pairs_Å": {"Zn–Al": 3.62, "Zn–In": 3.64}, "lowest_mixture_of_other_formulas": [{"formula": "YZn", "space_group": "Pm-3m", "share_of_atoms": 0.5, "formation_energy_eV_per_atom": -0.385, "structure_is_from": "the Materials Project"}, {"formula": "Y3In2", "space_group": "I4/mcm", "share_of_atoms": 0.312, "formation_energy_eV_per_atom": -0.592, "structure_is_by_analogy": true}, {"formula": "YAl2", "space_group": "Fd-3m", "share_of_atoms": 0.188, "formation_energy_eV_per_atom": -0.581, "structure_is_from": "the Materials Project"}], "energy_above_that_mixture_meV_per_atom": 20}, "structure": {"cell": {"a": 5.131, "c": 25.174}, "sites": [["Y", "6c", 0, 0, 0.1275], ["Y", "6c", 0, 0, 0.3776], ["Zn", "6c", 0, 0, 0.2492], ["In", "3a", 0, 0, 0], ["Al", "3b", 0, 0, 0.5]], "relaxed_in": "r²SCAN", "before_relaxation": {"source": "a calculated one from the Alexandria database", "space_group": "R-3m", "cell": {"a": 5.145, "c": 25.25}, "sites": [["Y", "6c", 0, 0, 0.1277], ["Y", "6c", 0, 0, 0.3779], ["Zn", "6c", 0, 0, 0.2498], ["In", "3a", 0, 0, 0], ["Al", "3b", 0, 0, 0.5]]}}, "notes_on_the_results": {"notes": ["The formation energy is relative to hcp Y (ferromagnetic in r²SCAN, unlike the real metal; the moments lower that metal by about 40 meV per Y atom), hcp Zn, tetragonal In and fcc Al.", "No lower state came from starting with parallel or opposed spins."]}, "run_times": {"relaxation_and_ground_state": ["The learned potential PET-MAD, first guess at the structure, which DFT may not use (8 atoms): 11 s on 4 vCPUs (AMD EPYC).", "r²SCAN single point, 9 runs (8 atoms): from 8 s (196 k-points, light settings) to 24 s (196 k-points, spin-polarised, light settings) on 4 vCPUs (AMD EPYC), summing to 2.1 min.", "r²SCAN single point, 2 runs (16 atoms, 98 k-points, spin-polarised, light settings): 6 s each on 16 vCPUs (AMD EPYC).", "r²SCAN relaxation (8 atoms, 242 k-points, 5 steps): 9 s on 16 vCPUs (AMD EPYC).", "r²SCAN single point with band energies (8 atoms, 256 k-points, bands at 150 k-points): 7 s on 16 vCPUs (AMD EPYC).", "Together these used 17 vCPU-minutes."]}}